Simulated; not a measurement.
{"formula": "NaCa2ScTe4", "space_group": "P2/m", "property": "electric field gradients and quadrupole couplings", "method": {"name": "r²SCAN+rVV10", "program": "dft", "known_error": "In our tests on 74 crystals, 83 quadrupole couplings of various elements lay typically 10% from the measured ones, and within 25% four times in five, though small ones can be far off."}, "notes": ["The gradients are for atoms at rest. Vzz is the tensor's principal value of largest size. A coupling is the size of eQVzz/h, for the isotope's tabulated quadrupole moment Q (Stone, IAEA, INDC(NDS)-0833, 2021). A site's number counts its element's sites in the structure's order.", "Spin–orbit coupling is left out, which can move the gradients at and beside Te. In our tests it moved some heavy elements' by next to nothing, and Bi's in Bi₂Se₃ by over half.", "The remaining notes are on the crystal's structure and ground state.", "Without spin–orbit coupling, a narrow gap in r²SCAN+rVV10 of a compound of Sb, Te, Hg or Tl can be too wide as well as too narrow.", "With spin–orbit coupling a gap in r²SCAN+rVV10 is usually too narrow, so it needn't be nearer the real one than the gap without."], "values": {"sites": {"Na": {"Vzz_1e21_V_per_m2": 0.094, "asymmetry": 0.24, "Vzz_axis": "at 18° to its shortest bond (to Te)", "isotope": "23Na", "quadrupole_coupling_size_MHz": 0.235, "highest_NQR_line_MHz": 0.119}, "Ca1": {"Vzz_1e21_V_per_m2": -0.65, "asymmetry": 0.3, "isotope": "43Ca", "quadrupole_coupling_size_MHz": 0.638, "highest_NQR_line_MHz": 0.135}, "Ca2": {"Vzz_1e21_V_per_m2": 0.44, "asymmetry": 0.28, "isotope": "43Ca", "quadrupole_coupling_size_MHz": 0.438, "highest_NQR_line_MHz": 0.093}, "Sc": {"Vzz_1e21_V_per_m2": -1.88, "asymmetry": 0.09, "isotope": "45Sc", "quadrupole_coupling_size_MHz": 9.99, "highest_NQR_line_MHz": 2.14}, "Te1": {"Vzz_1e21_V_per_m2": -16.3, "asymmetry": 0.07}, "Te2": {"Vzz_1e21_V_per_m2": 13.2, "asymmetry": 0.05}}}, "structure": {"cell": {"a": 7.52, "b": 4.377, "c": 7.634, "beta": 108.64}, "sites": [["Na", "1a", 0, 0, 0], ["Ca", "1e", 0.5, 0.5, 0], ["Ca", "1g", 0.5, 0, 0.5], ["Sc", "1f", 0, 0.5, 0.5], ["Te", "2m", 0.2323, 0, 0.7346], ["Te", "2n", 0.2403, 0.5, 0.2613]], "relaxed_in": "r²SCAN+rVV10", "starting_structure": "a calculated one from the Alexandria database"}, "ground_state": {"method": "r²SCAN+rVV10", "program": "dft", "energy_above_hull_meV_per_atom": 63, "magnetic_order": "none"}, "run_times": {"this_property": ["r²SCAN+rVV10 single point with electric field gradients (8 atoms, 168 k-points): 23 s on 4 vCPUs (Intel Xeon)."]}}